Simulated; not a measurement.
{"formula": "GdIrCl6", "space_group": "C2", "property": "refractive index and optical absorption", "method": {"name": "r²SCAN+rVV10 by independent particles, moved to HSE06's gap, without excitons, local fields, phonons or spin–orbit coupling", "program": "dft", "known_error": "We have no test on magnets, and in our tests on 54 other crystals with direct gaps over 1.2 eV, it missed the refractive index measured below the gap by 3% on average."}, "notes": ["In a magnet one shift for all transitions is crude, and those within an ion's own shell, which colour many such crystals, are missing. Local fields would lower the index and the absorption most for light polarised perpendicular to its layers. In our tests on four layered semiconductors, that index less the one within the layers was 0.2 to 0.6 too high, so a large birefringence may be half the real one, and a small one many times too small or of the wrong sign. If p, d or f levels of Ir form a band edge, spin–orbit coupling mixes them, which can brighten a weak or forbidden transition, though not one that parity forbids, and can shrink the spread between polarisations. r²SCAN+rVV10 misplaces the f levels of Gd, so the transitions from or to them are unreliable.", "Spin–orbit coupling, which is left out, narrows the band gap by an estimated 0.10 eV, and may move the onsets by as much.", "The onsets share the error of HSE06's gap. We have no test on such crystals, and in our tests on nine compounds of Pd, Pt or Ir without moments, none an oxide, fluoride or chloride, HSE06 missed the measured gap by 0.3 eV on average, either way.", "Coordinates of k are in the reciprocal axes of the conventional cell.", "The remaining notes are on the crystal's structure and ground state.", "The gap of a halide in r²SCAN+rVV10 is typically 25 to 35% too narrow, by our tests.", "r²SCAN+rVV10 can choose the wrong magnetic order, or give one to a crystal that really has none."], "caution": "The crystal's structure or ground state is in some doubt; see the notes after the results.", "structure": {"cell": {"a": 6.293, "b": 10.868, "c": 6.252, "beta": 109.53}, "sites": [["Gd", "2a", 0, 0, 0], ["Ir", "2a", 0, 0.6682, 0], ["Cl", "4c", 0.2236, 0.6741, 0.7622], ["Cl", "4c", 0.222, 0.5149, 0.2435], ["Cl", "4c", 0.2373, 0.8151, 0.2468]], "relaxed_in": "r²SCAN+rVV10", "starting_structure": "a calculated one from the Open Quantum Materials Database"}, "values": {"refractive_index_at_long_wavelengths": 1.96, "electronic_permittivity": 3.86, "refractive_index_at_589_nm": 2.01, "refractive_index_at_589_nm_by_polarisation": {"perpendicular to the ab plane": 1.98, "along a": 2.03, "along b": 2.04}, "birefringence_at_long_wavelengths": 0.049, "birefringence_at_589_nm": 0.058, "abbe_number": 26, "onset_of_direct_absorption_at_1_per_μm_eV": 3.82, "onset_above_band_gap_eV": 0.27, "onset_of_direct_absorption_at_10_per_μm_eV": 4.03, "direct_absorption_at_589_nm_per_μm": 0, "efficiency_of_an_ideal_solar_cell_0.5_μm_thick_by_direct_absorption_percent": 0.3}, "ground_state": {"method": "r²SCAN+rVV10", "program": "dft", "energy_above_hull_meV_per_atom": 57, "magnetic_order": "ferromagnetic", "kind_of_order_is_decided_in_this_method": false}, "notes_on_the_results": {"notes": ["Every transition is moved up by 1.26 eV, which makes the least direct gap 3.66 eV, as in HSE06. The band gap in HSE06 is 3.54 eV, and without a phonon or the flip of a spin nothing is absorbed between the two.", "The transition across r²SCAN+rVV10's least direct gap, at the zone-boundary point k = (0, 1, 0.5), is forbidden or nearly so: its Kane energy 2|p|²/m is under 0.01 eV. The first transition at that point whose mean Kane energy is 1 eV or more lies 2.39 eV higher.", "Some polarisation reaches 1 per μm at 3.79 eV, and at 3.88 eV all of them do, a spread of 0.09 eV. The first polarisation lies along b and the last at 52° from c, 90° apart.", "Up to 11 eV, the mean ε₂, smoothed by 0.1 eV, has peaks of 1.1 at 4.1 eV, 4.2 at 6.5 eV, 5.8 at 7.6 eV and 4.2 at 10.3 eV.", "The remaining notes are on the crystal's structure and ground state.", "The magnetic order is undecided, since the lowest states are too close to rank with confidence."]}, "run_times": {"this_property": ["HSE06 single point with band energies (8 atoms, 36 k-points, bands at 7 k-points, spin-polarised): 35 s on 16 vCPUs (Intel Xeon).", "r²SCAN+rVV10 single point with independent-particle optics (8 atoms, 192 k-points, 97 bands, k·p interpolation between the k-points, spin-polarised): 30 s on 16 vCPUs (AMD EPYC).", "r²SCAN+rVV10 single point with independent-particle optics (8 atoms, 192 k-points, 1 k-point for the optics, 32 empty bands, spin-polarised): 66 s on 16 vCPUs (AMD EPYC).", "Together these used 35 vCPU-minutes."]}}